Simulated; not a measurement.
{"material": "amorphous SiO₂/largely crystalline HfO₂ with an oxide layer of 50% In and 50% La, at 10.9×10¹⁴ cations/cm²", "family": "thinner and thicker dipole layers between amorphous silica and largely crystalline hafnia", "design": {"dopant": "In", "codopant": "La", "share": 50, "cations": 12}, "added_cations_1e14_per_cm2": {"In": 5.44, "La": 5.44}, "method": "Learned potentials made this structure. NEP89 quenched the two films, and PET-MAD relaxed them, and then, with every mass set to 25 u, melted the middle of the stack at 5000 K, held it at 3200 K for 4.5 ps, cooled it to 1400 K in 9 ps and then to 100 K, and relaxed it. r²SCAN at 500 eV (PAW, Γ point, dipole correction) then relaxed it for up to 12 steps, towards 0.12 eV/Å. Atoms tagged 0 stayed where the potentials put them, and those tagged 2 moved as one body. The undoped stacks' and crystalline oxides' values were calculated beforehand in the DFT code, with the same PAW files. A threshold shift is the vacuum step of a blank, which is the same stack with a layer of HfO₂, less this stack's. The blank's layer has as many cations as this one. What HSE06 adds to the blank is taken from a blank with eight. No cell was tested for whether bonds still join the silica to the hafnia.", "check_against_measurements": "At this dose the method failed its check. With La, Al and Y, mean shifts from the blank were 0.37 V off, where predicting no shift gives 0.29, though the three came out in the measured order. From the stack with no layer, which wasn't the check's zero, they were 0.20 V off. The measured values were interpolated or scaled from other doses, and the other elements and quantities are unchecked at this one. No measured shift was compared for In. Measured with La alone, in other stacks: −55 mV for each 10¹⁴/cm² (Suarez-Segovia et al., IEEE Electron Device Letters), and −0.35 V from a cap of unknown dose (Sato et al., VLSI Symposium 2008).", "limits": "There is no silicon channel, gate metal or fixed charge, and the layer was put at the interface by hand. The potentials have no explicit long-range electrostatics. PET-MAD's energies favour large dipoles more than r²SCAN's do, so it probably exaggerates differences between layers. The slab's free faces can set its gap. The melt's height is fixed by an assumed volume for each oxide, which the added thickness mostly repeats.", "note": "This is one small glass. Its step scatters from glass to glass by 0.6 to 1.2 V, depending on the layer, so only the mean of many is a prediction. A state's shares are as the DFT code divides it among the atoms, and another division would give other shares.", "zero_of_the_shifts": "The blank only adds HfO₂ to HfO₂, which should shift nothing, yet its vacuum step lies 0.41 ± 0.05 V from that of the stack with no layer, for an unknown cause. So the zero of these shifts is unsure by about that much, and those from the blank were mostly more negative than the measured ones.", "threshold_shift_of_all_cells_V": {"mean": -0.712, "standard_error": 0.066, "cells": 126, "mean_from_the_stack_with_no_layer": -0.309}, "r2SCAN": {"vacuum_step_hafnia_less_silica_eV": -1.296, "slab_gap_eV": 3.141, "highest_filled_state_shares": {"O": 0.95, "Si": 0.0, "Hf": 0.04, "La": 0.01, "In": 0.01}, "lowest_empty_state_shares": {"O": 0.55, "Si": 0.06, "Hf": 0.02, "La": 0.07, "In": 0.3}, "threshold_shift_V": -0.497, "largest_force_left_eV_per_angstrom": 0.111, "dopants": {"In": {"effective_coordination_number": 4.93, "oxygen_bond_angstrom": 2.142, "share_of_its_oxygens_on_Si": 0.46, "share_of_its_oxygens_on_Hf": 0.46}, "La": {"effective_coordination_number": 5.15, "oxygen_bond_angstrom": 2.4, "share_of_its_oxygens_on_Si": 0.61, "share_of_its_oxygens_on_Hf": 0.36}}, "Si_O_Si_bridges": 38, "oxygens_on_one_Si": 20, "O_O_bonds": 0}, "structure_from_the_learned_potentials": {"cell_angstrom": [10.5, 10.5, 31.0], "elements": "O O O O O O Si Si Si O O O Si O Si Si Si Si O O O O O Si O O O Si O O Si O O O Si O O O Si O O Si O O O O O Si Si O Si O O O O O Si O O Si O Si O Si Si Si O O Si O O O O Hf Hf O Hf Hf O O Hf O O O Hf O O O O O O O Hf O Hf O O O O O Hf Hf O O O Hf Hf Hf O Hf O Hf O O O Hf O Hf O O O O O Hf O O O O O Hf O O Hf O Hf O O O Hf O O Hf Hf O La La O O O O O In O La O La In O O In O In O O O O O In La O La O In O", "tags": "110011000000110100011000011101011011011011000001000010111000010101010111122221121222212121222121212221222112111121121212212111122212111111112212111111111111111111111111111111", "positions_angstrom": [[0.487, 5.804, 12.443], [3.286, 5.783, 11.03], [2.245, 6.961, 6.183], [9.739, 0.756, 5.397], [0.964, 1.161, 11.347], [7.181, 9.986, 10.286], [4.377, 3.445, 6.965], [8.325, 4.834, 6.745], [2.793, 5.748, 7.112], [3.972, 4.904, 6.332], [1.731, 2.239, 9.035], [9.006, 8.667, 5.724], [5.514, 8.053, 14.099], [5.125, 8.732, 12.598], [6.05, 4.673, 8.973], [7.41, 1.534, 13.571], [5.438, 9.182, 6.801], [8.047, 7.608, 6.522], [8.058, 1.578, 7.168], [2.842, 2.948, 11.565], [4.002, 8.128, 10.331], [2.16, 9.079, 7.934], [0.265, 2.458, 6.973], [9.608, 6.411, 8.756], [4.755, 3.789, 8.525], [6.987, 3.893, 10.055], [0.367, 3.711, 10.846], [1.047, 10.057, 11.501], [3.973, 8.956, 6.126], [5.717, 3.919, 12.384], [6.451, 1.424, 7.045], [7.548, 2.113, 12.042], [4.837, 6.577, 14.256], [10.213, 9.863, 7.604], [10.005, 4.974, 11.466], [8.547, 4.491, 12.101], [1.187, 9.284, 5.526], [5.577, 6.07, 9.642], [2.346, 3.016, 15.324], [9.506, 5.06, 7.858], [9.477, 6.054, 10.318], [2.462, 7.407, 16.324], [5.422, 9.258, 8.444], [1.712, 4.614, 7.583], [3.032, 2.526, 6.851], [6.487, 8.022, 6.395], [5.645, 2.652, 6.333], [4.029, 6.576, 9.876], [9.346, 2.083, 6.307], [3.34, 6.514, 8.424], [2.411, 8.58, 6.398], [6.914, 4.845, 7.592], [3.575, 4.108, 15.373], [8.411, 7.38, 8.13], [0.638, 9.452, 10.06], [10.456, 9.393, 12.487], [1.518, 2.54, 10.669], [0.404, 7.352, 8.527], [8.251, 6.157, 5.808], [1.647, 2.975, 7.606], [6.047, 0.08, 6.242], [4.074, 9.251, 11.447], [5.942, 1.275, 8.578], [7.162, 3.67, 11.659], [10.173, 9.781, 5.983], [5.854, 10.425, 9.498], [8.738, 3.546, 5.823], [4.694, 0.098, 10.714], [0.667, 8.96, 8.548], [1.08, 3.659, 14.557], [7.16, 7.86, 14.081], [3.044, 1.799, 14.431], [9.082, 2.473, 21.497], [2.01, 4.494, 24.071], [9.007, 4.487, 24.077], [0.258, 0.352, 23.779], [0.263, 7.077, 25.172], [2.454, 0.287, 20.061], [1.465, 7.158, 17.58], [7.261, 5.602, 23.792], [7.618, 1.279, 21.796], [7.261, 0.353, 23.786], [5.512, 5.933, 25.603], [0.242, 3.074, 23.588], [3.759, 1.824, 25.172], [1.908, 2.353, 16.749], [2.008, 0.684, 25.589], [5.801, 1.914, 21.262], [5.506, 3.122, 25.556], [2.029, 9.368, 21.623], [2.018, 8.377, 25.535], [3.777, 8.326, 23.584], [0.254, 1.825, 25.171], [9.528, 8.521, 15.878], [3.768, 7.079, 25.172], [7.57, 5.206, 19.784], [9.013, 8.374, 25.549], [2.338, 1.603, 21.649], [2.014, 5.937, 25.595], [2.001, 3.124, 25.538], [5.513, 9.739, 24.068], [0.092, 8.276, 21.325], [9.009, 0.679, 25.597], [3.762, 0.353, 23.777], [5.518, 8.375, 25.547], [8.43, 7.06, 19.095], [5.714, 1.018, 19.311], [5.512, 4.488, 24.08], [5.382, 4.418, 21.979], [3.927, 3.02, 21.398], [9.733, 0.403, 17.308], [5.555, 5.608, 20.321], [5.504, 0.679, 25.595], [0.511, 1.042, 19.93], [10.043, 8.382, 19.306], [7.257, 1.825, 25.179], [3.994, 6.972, 19.838], [9.008, 9.738, 24.07], [6.742, 2.424, 18.42], [9.016, 5.932, 25.601], [3.767, 3.074, 23.591], [2.144, 6.515, 15.01], [3.765, 5.601, 23.787], [7.546, 4.225, 17.955], [8.952, 5.837, 17.68], [5.617, 7.087, 21.825], [5.53, 10.346, 17.615], [9.0, 3.122, 25.555], [7.255, 3.072, 23.594], [2.011, 9.743, 24.064], [1.29, 6.836, 21.118], [0.259, 5.6, 23.786], [3.984, 8.263, 21.426], [7.21, 10.47, 20.256], [0.612, 2.657, 21.315], [8.791, 7.284, 21.219], [9.408, 3.191, 17.232], [2.026, 4.13, 21.87], [0.33, 1.953, 18.038], [6.631, 7.76, 19.7], [0.257, 8.324, 23.586], [7.265, 7.079, 25.178], [7.16, 8.573, 21.491], [7.267, 8.323, 23.589], [8.063, 9.001, 11.998], [7.767, 10.146, 16.163], [7.082, 4.822, 15.979], [5.132, 9.168, 15.194], [7.263, 8.031, 17.326], [1.962, 10.475, 18.081], [3.994, 7.216, 16.873], [8.085, 6.753, 15.846], [4.152, 9.554, 19.813], [0.295, 7.622, 14.127], [7.93, 10.487, 13.651], [2.837, 5.227, 13.076], [5.039, 5.405, 16.102], [2.048, 8.924, 15.8], [5.729, 5.33, 18.102], [4.416, 2.263, 12.772], [8.295, 2.284, 14.684], [5.219, 8.272, 18.235], [8.857, 9.848, 22.027], [3.818, 1.71, 19.576], [5.468, 9.624, 22.043], [9.513, 5.816, 14.731], [5.825, 1.431, 13.98], [9.534, 3.836, 15.204], [3.597, 0.172, 16.151], [3.969, 4.341, 19.911], [2.006, 5.513, 19.47], [2.578, 9.625, 11.999], [0.396, 9.111, 17.491], [0.668, 3.514, 19.478]]}, "structure_after_r2SCAN": {"cell_angstrom": [10.5, 10.5, 31.0], "elements": "O O O O O O Si Si Si O O O Si O Si Si Si Si O O O O O Si O O O Si O O Si O O O Si O O O Si O O Si O O O O O Si Si O Si O O O O O Si O O Si O Si O Si Si Si O O Si O O O O Hf Hf O Hf Hf O O Hf O O O Hf O O O O O O O Hf O Hf O O O O O Hf Hf O O O Hf Hf Hf O Hf O Hf O O O Hf O Hf O O O O O Hf O O O O O Hf O O Hf O Hf O O O Hf O O Hf Hf O La La O O O O O In O La O La In O O In O In O O O O O In La O La O In O", "tags": "110011000000110100011000011101011011011011000001000010111000010101010111122221121222212121222121212221222112111121121212212111122212111111112212111111111111111111111111111111", "positions_angstrom": [[0.412, 5.802, 12.344], [3.293, 5.791, 10.986], [2.245, 6.961, 6.183], [9.739, 0.756, 5.397], [0.866, 1.177, 11.334], [7.14, 9.976, 10.276], [4.377, 3.445, 6.965], [8.325, 4.834, 6.745], [2.793, 5.748, 7.112], [3.972, 4.904, 6.332], [1.731, 2.239, 9.035], [9.006, 8.667, 5.724], [5.366, 7.975, 13.962], [5.022, 8.71, 12.498], [6.05, 4.673, 8.973], [7.292, 1.416, 13.408], [5.438, 9.182, 6.801], [8.047, 7.608, 6.522], [8.058, 1.578, 7.168], [2.765, 2.952, 11.509], [3.928, 8.159, 10.249], [2.16, 9.079, 7.934], [0.265, 2.458, 6.973], [9.608, 6.411, 8.756], [4.755, 3.789, 8.525], [7.0, 3.884, 10.016], [0.296, 3.708, 10.758], [0.97, 10.076, 11.486], [3.973, 8.956, 6.126], [5.674, 3.841, 12.313], [6.451, 1.424, 7.045], [7.478, 2.027, 11.906], [4.664, 6.51, 14.084], [10.213, 9.863, 7.604], [9.929, 4.938, 11.416], [8.514, 4.394, 12.08], [1.187, 9.284, 5.526], [5.588, 6.084, 9.634], [2.154, 2.922, 15.093], [9.506, 5.06, 7.858], [9.379, 6.046, 10.302], [2.298, 7.342, 16.174], [5.422, 9.258, 8.444], [1.712, 4.614, 7.583], [3.032, 2.526, 6.851], [6.487, 8.022, 6.395], [5.645, 2.652, 6.333], [4.037, 6.594, 9.857], [9.346, 2.083, 6.307], [3.34, 6.514, 8.424], [2.411, 8.58, 6.398], [6.914, 4.845, 7.592], [3.404, 3.997, 15.168], [8.411, 7.38, 8.13], [0.612, 9.463, 10.041], [10.383, 9.38, 12.444], [1.443, 2.535, 10.641], [0.404, 7.352, 8.527], [8.251, 6.157, 5.808], [1.647, 2.975, 7.606], [6.047, 0.08, 6.242], [3.991, 9.27, 11.371], [5.942, 1.275, 8.578], [7.118, 3.598, 11.609], [10.173, 9.781, 5.983], [5.826, 10.433, 9.492], [8.738, 3.546, 5.823], [4.639, 0.128, 10.676], [0.667, 8.96, 8.548], [0.896, 3.561, 14.315], [7.0, 7.743, 13.905], [2.882, 1.706, 14.223], [8.831, 2.478, 21.214], [1.748, 4.526, 23.788], [8.745, 4.52, 23.794], [-0.004, 0.385, 23.497], [0.001, 7.11, 24.89], [2.227, 0.305, 19.815], [1.285, 7.152, 17.42], [6.999, 5.635, 23.51], [7.365, 1.301, 21.531], [6.999, 0.386, 23.504], [5.25, 5.966, 25.321], [-0.02, 3.106, 23.306], [3.497, 1.857, 24.889], [1.695, 2.29, 16.515], [1.746, 0.717, 25.307], [5.544, 1.929, 21.0], [5.244, 3.154, 25.274], [1.778, 9.458, 21.408], [1.756, 8.41, 25.253], [3.515, 8.359, 23.301], [-0.008, 1.858, 24.889], [9.342, 8.485, 15.701], [3.506, 7.112, 24.889], [7.375, 5.186, 19.572], [8.752, 8.407, 25.267], [2.102, 1.647, 21.384], [1.752, 5.97, 25.313], [1.739, 3.156, 25.256], [5.251, 9.771, 23.785], [-0.145, 8.33, 21.082], [8.748, 0.712, 25.314], [3.5, 0.386, 23.495], [5.256, 8.408, 25.264], [8.211, 7.034, 18.87], [5.471, 1.031, 19.066], [5.25, 4.521, 23.797], [5.13, 4.432, 21.706], [3.685, 3.04, 21.117], [9.515, 0.381, 17.114], [5.334, 5.612, 20.056], [5.242, 0.711, 25.312], [0.275, 1.04, 19.693], [9.811, 8.371, 19.072], [6.995, 1.858, 24.896], [3.775, 6.957, 19.571], [8.747, 9.771, 23.787], [6.537, 2.407, 18.182], [8.754, 5.964, 25.318], [3.505, 3.107, 23.308], [1.968, 6.405, 14.901], [3.503, 5.634, 23.504], [7.387, 4.188, 17.74], [8.782, 5.812, 17.473], [5.353, 7.105, 21.57], [5.334, 10.334, 17.395], [8.738, 3.155, 25.272], [6.993, 3.104, 23.311], [1.749, 9.775, 23.781], [1.173, 6.973, 20.901], [-0.003, 5.632, 23.504], [3.698, 8.244, 21.156], [6.954, 10.475, 19.997], [0.366, 2.673, 21.052], [8.57, 7.312, 20.99], [9.208, 3.17, 17.006], [1.767, 4.175, 21.577], [0.113, 1.926, 17.8], [6.399, 7.724, 19.462], [-0.005, 8.357, 23.304], [7.003, 7.111, 24.896], [6.897, 8.586, 21.224], [7.005, 8.356, 23.306], [7.977, 8.841, 11.908], [7.582, 10.129, 16.003], [6.918, 4.742, 15.761], [4.996, 9.06, 15.084], [7.073, 7.98, 17.122], [1.735, 10.456, 17.842], [3.818, 7.118, 16.698], [7.905, 6.693, 15.648], [3.887, 9.54, 19.557], [0.166, 7.571, 14.029], [7.798, 10.373, 13.494], [2.694, 5.16, 12.97], [4.865, 5.314, 15.897], [1.902, 8.842, 15.593], [5.579, 5.303, 17.87], [4.336, 2.199, 12.627], [8.14, 2.151, 14.559], [5.023, 8.261, 17.983], [8.607, 9.881, 21.753], [3.574, 1.717, 19.296], [5.201, 9.632, 21.76], [9.344, 5.763, 14.545], [5.704, 1.306, 13.807], [9.342, 3.772, 14.955], [3.407, 0.117, 15.932], [3.746, 4.339, 19.614], [1.767, 5.516, 19.28], [2.514, 9.662, 11.949], [0.192, 9.089, 17.287], [0.429, 3.516, 19.219]]}, "run_times": ["melt and quench of 2 cells with the learned potential PET-MAD, 64 runs (174 atoms): 2,218 to 4,965 s each on 4 vCPUs (AMD EPYC, Intel Xeon).", "r²SCAN relaxation, 128 runs (174 atoms): 149 to 1,180 s each on 16 vCPUs (AMD EPYC, Intel Xeon).", "HSE06 single point, 4 runs (174 atoms): 470 to 795 s each on 16 vCPUs (AMD EPYC, Intel Xeon)."]}